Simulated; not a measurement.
{"formula": "Ba2CaBi2", "space_group": "Ibam", "property": "effective masses", "method": {"name": "r²SCAN+rVV10 without spin–orbit coupling or phonons, as the bare bands' conductivity masses, averaged over each edge's carriers at 300 K", "program": "The DFT code and BoltzTraP2 26.3.1", "known_error": "Without spin–orbit coupling, masses in compounds of Tl, Pb, Bi, Po or At can be far off, and in our tests on two lead chalcogenides were about four times the measured ones or more."}, "notes": ["A carrier's mass is the harmonic mean over directions.", "The distance to the next band is the least at one k-point, among the states within 0.1 eV of the edge.", "Spin–orbit coupling on its heavy atoms can change the masses markedly.", "Coordinates of k are in the reciprocal axes of the conventional cell.", "The remaining notes are on the crystal's structure and ground state.", "The ground state's two gaps alone don't show whether spin–orbit coupling has inverted the bands.", "Without spin–orbit coupling, the gap in r²SCAN+rVV10 of a compound of Pb, Bi or Po can be far wider than the real one, as it is in PbTe and Bi₂Te₃.", "With spin–orbit coupling a gap in r²SCAN+rVV10 is usually too narrow, unless the bands are inverted, so it needn't be nearer the real one than the gap without."], "caution": "The crystal's structure or ground state is in some doubt; see the notes after the results.", "structure": {"cell": {"a": 8.389, "b": 14.121, "c": 7.315}, "sites": [["Ba", "8j", 0.1563, 0.3559, 0], ["Ca", "4a", 0, 0, 0.25], ["Bi", "8j", 0.2393, 0.1128, 0]], "relaxed_in": "r²SCAN+rVV10", "starting_structure": "a calculated one from the Alexandria database"}, "values": {"electron_mass_mₑ": 0.37, "electron_masses_by_direction_mₑ": {"along c": 0.24, "along b": 0.38, "along a": 0.77}, "electron_density_of_states_mass_mₑ": 0.39, "effective_density_of_conduction_states_at_300_K_per_cm3": 6e+18, "conduction_bottom_at": "zone-boundary point k = (0, 1, 0)", "distance_to_the_next_conduction_band_eV": 0.08, "hole_mass_mₑ": 0.36, "hole_masses_by_direction_mₑ": {"along b": 0.23, "along c": 0.29, "along a": 2.2}, "hole_density_of_states_mass_mₑ": 0.49, "effective_density_of_valence_states_at_300_K_per_cm3": 8.6e+18, "valence_top_at": "zone-boundary point k = (0, 1, 0)", "distance_to_the_next_valence_band_eV": 0.32}, "ground_state": {"method": "r²SCAN+rVV10", "program": "dft", "energy_above_hull_meV_per_atom": 28, "magnetic_order": "none"}, "notes_on_the_results": {"notes": ["The remaining notes are on the crystal's structure and ground state.", "Another structure of this formula, one from Alexandria in space group Cmc2_1, lies 26 meV per atom below the crystal."]}, "run_times": {"this_property": ["r²SCAN+rVV10 single point with band energies, 6 runs (10 atoms, 72 k-points): from 10 s (bands at 30 k-points) to 28 s (bands at 320 k-points) on 16 vCPUs (AMD EPYC), summing to 1.8 min.", "BoltzTraP2, band interpolation and Boltzmann transport (10 atoms, 4 bands, 539 irreducible k-points): 8 s on 4 vCPUs (AMD EPYC).", "Together these used 30 vCPU-minutes."]}}